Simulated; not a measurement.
{"formula": "Ca2CrZrO6", "space_group": "P2_1/c", "property": "magnetic ground state among collinear orders", "method": {"name": "r²SCAN+U (U = 1 eV on Cr)", "program": "dft", "known_error": "On oxides and halides with a U in our tests, it told rightly whether a magnet has a net moment or is an antiferromagnet in 158 of 184, missed measured ordered moments by 0.3 μB on average, and gave an order to 10 of 11 that really have none. Its competing phases and elements may have used one too. Put on one zero, their energies agreed within 0.13 meV per atom in nine of ten, but about one magnetic run in fifty ended in another state."}, "notes": ["The moments are spins alone, and a site's is that within a sphere whose radius is about 0.4 of its atom's shortest bond."], "caution": "Some of these results are doubtful; see the notes after them.", "values": {"magnetic_order": "ferromagnetic", "kind_of_order_is_decided_in_this_method": true, "net_moment_μB_per_formula_unit": 2.0, "magnetisation_T": 0.2, "site_moments_μB": {"Cr": 1.7}, "list_of_orders": [{"order": "parallel spins", "energy_meV_per_magnetic_atom": 0}, {"order": "spins opposed in half of the Cr–Cr pairs at 5.44 Å, half at 5.47 Å and none at 5.59 Å", "energy_meV_per_magnetic_atom": 3.5}, {"order": "spins opposed in none of the Cr–Cr pairs at 5.44 Å, half at 5.47 Å and all at 5.59 Å", "energy_meV_per_magnetic_atom": 5.5}, {"order": "spins opposed in all of the Cr–Cr pairs at 5.44 Å, none at 5.47 Å and none at 5.59 Å", "energy_meV_per_magnetic_atom": 5.5}]}, "structure": {"cell": {"a": 5.437, "b": 5.587, "c": 9.401, "beta": 124.96}, "sites": [["Ca", "4e", 0.2365, 0.0479, 0.7489], ["Cr", "2a", 0, 0, 0], ["Zr", "2d", 0.5, 0, 0.5], ["O", "4e", 0.1503, 0.2136, 0.451], ["O", "4e", 0.2357, 0.6966, 0.4553], ["O", "4e", 0.3252, 0.0259, 0.2371]], "relaxed_in": "r²SCAN+U (U = 1 eV on Cr)", "starting_structure": "a calculated one from the Alexandria database"}, "ground_state": {"method": "r²SCAN+U", "program": "dft", "energy_above_hull_meV_per_atom": 43}, "notes_on_the_results": {"notes": ["By their coarse meshes of k-points, the list's energies can be several meV off.", "This is the lowest state found from ten collinear starts. The list's distances and energies, per Cr, are from rougher runs with fewer k-points, on the structure relaxed from parallel spins. With the full k-points, and relaxed only where that promised a gain, the best other state of short period lies 5.5 meV per Cr higher. An order that turns over less often, as with two layers up and two down, lies closer to parallel spins, at +3.5 meV per Cr with the full k-points, but isn't counted as the best other state. The list leaves out further states, from +5.8 up.", "The electrons with a U may settle in several states, and this is the lowest that a search found in this cell.", "In our tests on oxides of tetravalent or pentavalent Cr, so narrow a gap in r²SCAN with a U was typically a quarter of HSE06's. So it may be several times too narrow, though the only one that we could set against measurement was too wide."]}}